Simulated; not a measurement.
{"formula": "Bi2ScCrO6", "space_group": "P2_1/c", "property": "orbital make-up of the electronic states", "method": {"name": "r²SCAN+U (U = 1 eV on Cr), with Löwdin's projections of the states", "program": "our DFT code", "known_error": "In our tests on eleven compounds of Cr to Ni, VASP's U, which acts on other orbitals than our DFT code's, gave the d states 1 to 9 points more of the valence edge, in one made the lowest empty state another band's, and moved the d states' centre up by up to 0.4 eV and the anion's p down by up to 0.6 in the five where those were compared, while another choice of orbitals often changes a share by 10 to 60% of itself."}, "notes": ["Our DFT code projects the states on free atoms' orbitals, made orthogonal by Löwdin's method, and our own script averages over energy, so counts and shares are approximate.", "A shell's centre is the mean energy of the middle 80% of its filled states, over all its element's atoms, and its marks are the means around their 10% and 90% points. Its count includes its share of the bonds, so a formally empty shell has one too.", "What a shell has below the lowest energy that is counted, as in the 2s bands of N, O and F, is left out, so its count can be short.", "Energies are from the valence-band top, and states are counted down to −12 eV, or −17 for Bi 6s. A shell may have gaps between its marks, so its centre is a mean and needn't be a level. Weight in a distant band can pull a mark far out, and the centre too.", "The U lowers the filled states of the shell that it acts on and raises the empty ones, so these figures depend on its size.", "The shares of the highest filled and the lowest empty state are means over any states that are degenerate with them. Those within 0.3 eV can differ, since a flatter band nearby can outweigh that state.", "The rest of the states lies in shells that aren't named, such as most elements' outer s, or in no orbital, as between the atoms. Most metals' empty p shells aren't projected on, so their neighbours' counts and shares take in part of that weight.", "The d shell of Sc is wide enough to take in part of the neighbours' states, so its weight in the filled states can be too high.", "These states are calculated without spin–orbit coupling, which would split Bi 6p.", "The remaining notes are on the crystal's structure and ground state.", "In our tests on oxides, the gap in r²SCAN with a U missed measured ones by 0.5 eV on average, and was about as often too wide as too narrow.", "With spin–orbit coupling a gap in r²SCAN+U is usually too narrow, so it needn't be nearer the real one than the gap without.", "r²SCAN+U can choose the wrong magnetic order, or give one to a crystal that really has none."], "structure": {"cell": {"a": 5.471, "b": 5.72, "c": 9.595, "beta": 124.7}, "sites": [["Bi", "4e", 0.2582, 0.0453, 0.7492], ["Sc", "2a", 0, 0, 0], ["Cr", "2d", 0.5, 0, 0.5], ["O", "4e", 0.1552, 0.0291, 0.2568], ["O", "4e", 0.2451, 0.6906, 0.0476], ["O", "4e", 0.364, 0.2029, 0.0489]], "relaxed_in": "r²SCAN+U (U = 1 eV on Cr)", "starting_structure": "a calculated one from the Alexandria database"}, "values": {"filled_shells": {"Bi 6s": {"electrons_per_atom": 1.8, "centre_eV": -8.77, "lower_mark_eV": -10.5, "upper_mark_eV": -1.2}, "Bi 6p": {"electrons_per_atom": 1.3, "centre_eV": -4.4, "lower_mark_eV": -5.7, "upper_mark_eV": -2.1}, "Sc 3d": {"electrons_per_atom": 1.2, "centre_eV": -3.8, "lower_mark_eV": -6.5, "upper_mark_eV": -1.6}, "Cr 3d": {"electrons_per_atom": 4.1, "centre_eV": -2.31, "lower_mark_eV": -5.1, "upper_mark_eV": -0.3}, "O 2p": {"electrons_per_atom": 5.0, "centre_eV": -3.24, "lower_mark_eV": -5.3, "upper_mark_eV": -1.3}}, "shares_within_0.3_eV_of_the_valence_band_top_percent": {"O 2p": 50, "Cr 3d": 38, "Bi 6s": 6, "Bi 6p": 2, "Sc 3d": 2, "the rest": 2}, "shares_within_0.3_eV_of_the_conduction_band_bottom_percent": {"Bi 6p": 38, "Cr 3d": 27, "O 2p": 11, "Sc 3d": 8, "the rest": 15}, "shares_of_the_highest_filled_state_percent": {"O 2p": 60, "Cr 3d": 26, "Bi 6s": 9, "Sc 3d": 2, "Bi 6p": 1, "the rest": 2}, "shares_of_the_lowest_empty_state_percent": {"Bi 6p": 42, "Cr 3d": 24, "O 2p": 9, "Sc 3d": 7, "the rest": 18}}, "ground_state": {"method": "r²SCAN+U", "program": "our DFT code", "energy_above_hull_meV_per_atom": 34, "magnetic_order": "antiferromagnetic"}, "run_times": {"this_property": ["Our DFT code, r²SCAN+U single point with density of states (20 atoms, 100 k-points, 700-point k-mesh for the density of states, spin-polarised): 2.2 min on 16 vCPUs (AMD EPYC)."]}}